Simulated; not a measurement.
{"formula": "LaOI", "space_group": "P4/nmm", "property": "band gap under pressure", "method": {"name": "r²SCAN+rVV10, from cells of slightly less and more volume with the shape and atoms relaxed, at 0 K", "program": "dft", "known_error": "In our tests of r²SCAN on nine mostly stiff crystals without moments, the gap's dE/d ln V was on average 1.0 eV from the measured one and its dE/dP 7 meV per GPa, though a soft crystal's error per GPa can be many times that."}, "notes": ["Its molecules, chains or layers are only weakly bound to one another, so the modulus, and any slope per GPa, is rough.", "The slopes leave out spin–orbit coupling, which can change them.", "The remaining notes are on the crystal's structure and ground state.", "The gap in r²SCAN+rVV10 is typically 20 to 30% too narrow, by our tests.", "With spin–orbit coupling a gap in r²SCAN+rVV10 is usually too narrow, so it needn't be nearer the real one than the gap without."], "structure": {"origin_choice": 2, "cell": {"a": 4.153, "c": 9.135}, "sites": [["La", "2c", 0.25, 0.25, 0.1297], ["O", "2a", 0.75, 0.25, 0], ["I", "2c", 0.25, 0.25, 0.666]], "relaxed_in": "r²SCAN+rVV10", "starting_structure": "a measured one from the Crystallography Open Database"}, "values": {"gap_slope_with_pressure_meV_per_GPa": -77.0, "gap_slope_with_log_volume_eV": 1.83, "least_direct_gap_slope_with_log_volume_eV": 1.83, "hydrostatic_bulk_modulus_GPa": 23.8}, "ground_state": {"method": "r²SCAN+rVV10", "program": "dft", "energy_above_hull_meV_per_atom": 0, "band_gap_eV": 3.73, "band_gap_with_spin_orbit_eV": 3.42, "magnetic_order": "none"}, "notes_on_the_results": {"notes": ["With 2% less and more volume (steps of 0.02 in ln V), and the shape and atoms relaxed, the pressure changes by +0.52 and −0.43 GPa, which is a bulk modulus of 23.8 GPa. Each 1% of volume changes a by 0.07% and c by 0.87%.", "The r²SCAN+rVV10 gap changes by −39 meV when squeezed and by +34 meV when stretched, so dE/d ln V is 1.83 eV and dE/dP is −77.0 meV per GPa.", "The gap stays direct, so the least direct gap has nearly the same slope."]}, "run_times": {"this_property": ["r²SCAN+rVV10 relaxation in a fixed cell, 5 runs (6 atoms, 256 k-points): from 13 s (1 step) to 21 s (4 steps) on 4 vCPUs (AMD EPYC), summing to 88 s.", "r²SCAN+rVV10 single point with band energies, 3 runs (6 atoms, 64 k-points, bands at 24 k-points): 7 to 8 s each on 4 vCPUs (AMD EPYC), summing to 22 s.", "Together these used 7.3 vCPU-minutes."]}}